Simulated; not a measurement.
{"formula": "Ba3MgSi2O8", "space_group": "P-3", "property": "vacancy", "of": {"defect": "Ba vacancy", "charge": 0}, "method": {"name": "r²SCAN supercell, relaxed in a fixed cell", "program": "dft", "known_error": "In 25 pure metals the vacancy's energy was 0.3 eV from the measured one on average and up to 1.1 eV off, and five vacancies other than O's in compounds with a gap were 0.2 to 1.1 eV too low; no alloy or metallic compound was checked, and of magnetic compounds only two oxides, whose O vacancies were 0.3 and 0.9 eV too high."}, "notes": ["Only the neutral defect was calculated, though in a crystal with a gap a charged one may cost less.", "An element's sites are numbered in the order in which the structure lists them.", "The remaining notes are on the crystal's structure and ground state.", "The gap in r²SCAN is typically 20 to 30% too narrow, by our tests."], "values": {"formation_energy_with_its_atom_put_in_its_element_eV": null, "element_as": null, "change_of_net_moment_muB": null}, "structure": {"cell": {"a": 9.727, "c": 7.284}, "sites": [["Ba", "1a", 0, 0, 0], ["Ba", "2d", "1/3", "2/3", 0.0085], ["Ba", "6g", 0.0021, 0.3341, 0.6811], ["Mg", "1b", 0, 0, 0.5], ["Mg", "2d", "1/3", "2/3", 0.5178], ["Si", "6g", 0.0093, 0.3379, 0.2427], ["O", "6g", 0.0013, 0.8254, 0.6756], ["O", "6g", 0.0514, 0.3572, 0.0275], ["O", "6g", 0.1562, 0.6656, 0.701], ["O", "6g", 0.1558, 0.4903, 0.3513]], "relaxed_in": "r²SCAN", "starting_structure": "a calculated one from the Materials Project"}, "ground_state": {"method": "r²SCAN", "program": "dft", "energy_above_hull_meV_per_atom": 3, "magnetic_order": "none"}, "notes_on_the_results": {"notes": ["Its energy isn't settled. Of the 87 atoms over 5.1 Å away, it moves 10 by more than the 0.5 Å that is allowed. The largest such move is O's 0.91 Å, so the supercell may be too small for it, or the crystal unstable. In a supercell of 126 atoms that repeats every 12.2 Å, the calculation gave 9.37 eV for the vacancy on Ba3, against bcc Ba (space group Im-3m). That is after 0.03 eV was taken off, by an estimate, for electrons or holes that crowd the bands. The cell's net moment changed by 1.98 μB. A lone vacancy's energy in this crystal may be very different, so nothing here counts as a value. A learned potential (PET-OMat) gave DFT its first guess. 12 further starting structures for DFT had a new bond between two of the vacancy's anions. Those gave no clearly lower form."]}, "run_times": {"this_property": ["The learned potential PET-OMat, relaxations of a supercell with a vacancy (125 atoms, 3 defect positions): 7.3 min on 16 vCPUs (AMD EPYC).", "r²SCAN relaxation in a fixed cell, 29 runs (4 k-points): from 28 s (125 atoms, 5 steps) to 6.9 min (125 atoms, spin-polarised, 15 steps) on 16 vCPUs, summing to 51 min.", "r²SCAN single point, 47 runs: from 9 s (42 atoms, 81 k-points) to 6.1 min (125 atoms, 3×3×3 k-mesh, spin-polarised) on 16 vCPUs, summing to 65 min.", "r²SCAN single point (42 atoms, 12 k-points): 15 s on 4 vCPUs (Intel Xeon).", "Together these used 33 vCPU-hours.", "Its runs, timed or not, include those on the perfect crystal, but not any shared ones behind its element's energy."]}}